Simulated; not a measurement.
{"formula": "Ba6Sb2I3Br", "space_group": "C2/m", "property": "Mössbauer parameters", "of": {"nucleus": "121Sb"}, "method": {"name": "r²SCAN+rVV10", "program": "dft", "known_error": "In our tests its isomer shifts missed 16 measured ones by 0.5 mm/s on average, and its quadrupole couplings missed 83 measured ones of various elements, three of them Sb's, by 10% in the median."}, "notes": ["The parameters are for atoms at rest. Velocities are for the γ ray of 37.13 keV. The coupling is eQVzz, for the ground level's tabulated quadrupole moment Q of −543 mb (Stone, IAEA, INDC(NDS)-0833, 2021).", "The isomer shift is against InSb, from the density at the nucleus by a straight line that is fitted to the measured shifts of 16 sites. In our tests that line put InSb itself at +0.47 mm/s, and not at zero. How well it ranks similar crystals hasn't been tested.", "Spin–orbit coupling is left out, which can move the gradients at and beside Sb and I. In our tests it moved some heavy elements' by next to nothing, and Bi's in Bi₂Se₃ by over half."], "structure": {"cell": {"a": 21.552, "b": 4.972, "c": 9.786, "beta": 104.36}, "sites": [["Ba", "4i", 0.1622, 0, 0.5925], ["Ba", "4i", 0.1728, 0, 0.0666], ["Ba", "4i", 0.4961, 0, 0.2582], ["Sb", "4i", 0.3375, 0, 0.177], ["I", "2a", 0, 0, 0], ["I", "4i", 0.3331, 0, 0.6691], ["Br", "2c", 0, 0, 0.5]], "relaxed_in": "r²SCAN+rVV10", "starting_structure": "a calculated one from the Alexandria database"}, "values": {"sites": {"Sb": {"isomer_shift_mm_per_s": 1.1, "quadrupole_coupling_mm_per_s": 1.43, "Vzz_1e21_V_per_m2": -3.25, "asymmetry": 0.72, "Vzz_axis": "along b"}}}, "ground_state": {"method": "r²SCAN+rVV10", "program": "dft", "energy_above_hull_meV_per_atom": 20, "magnetic_order": "none"}, "notes_on_the_results": {"notes": ["By Löwdin's projections, Sb's valence shell holds 1.50 s and 3.99 p electrons, of which the p orbital along the axis of Vzz holds 1.33 electrons, and the two across it 1.33 each on average. These counts move charge from anions to cations, so they compare only between sites with like neighbours, and to about 0.03 electron. In our tests an imbalance of under 0.2 electron followed the gradient poorly. In a few test crystals an s electron was worth about −19 mm/s of shift, and a p electron +1."]}, "run_times": {"this_property": ["r²SCAN+rVV10 single point with electric field gradients, 2 runs (12 atoms): 33 s (200 k-points) and 54 s (450 k-points) on 16 vCPUs (Intel Xeon).", "r²SCAN+rVV10 single point (12 atoms, 200 k-points): 51 s on 16 vCPUs (Intel Xeon).", "Together these used 37 vCPU-minutes."]}}